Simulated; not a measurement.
{"formula": "Ba2AgAl3Sn4", "space_group": "P-4m2", "property": "plasma frequency and Fermi velocity", "method": {"name": "r²SCAN", "program": "The DFT code and BoltzTraP2 26.3.1", "known_error": "In our tests on 28 metals, its plasma frequencies missed the measured ones by 13% in the median and were mostly too high, most of all in the magnets Fe and FeSn, at 1.7 and 2.6 times the measured."}, "notes": ["BoltzTraP2 interpolated the bands from 1260 irreducible k-points. The sums over the Fermi surface are at 300 K, without spin–orbit coupling. The plasma frequency is Drude's, unscreened. All electrons are taken to have one mean free path λ, which isn't calculated. Correlations that make electrons heavier are left out."], "values": {"plasma_frequency_eV": 4.32, "rms_fermi_velocity_1e5_m_per_s": 7.91, "resistivity_times_mean_free_path_1e-16_ohm_m2": 25.0, "lowest_plasma_frequency_eV": 1.43, "highest_plasma_frequency_eV": 5.19, "resistivity_times_mean_free_path_along_best_axis_1e-16_ohm_m2": 18.0, "resistivity_times_mean_free_path_along_worst_axis_1e-16_ohm_m2": 116}, "structure": {"cell": {"a": 4.979, "c": 10.976}, "sites": [["Ba", "2g", 0, 0.5, 0.2439], ["Ag", "1a", 0, 0, 0], ["Al", "1b", 0.5, 0.5, 0], ["Al", "2g", 0, 0.5, 0.6231], ["Sn", "1c", 0.5, 0.5, 0.5], ["Sn", "1d", 0, 0, 0.5], ["Sn", "2g", 0, 0.5, 0.8707]], "relaxed_in": "r²SCAN", "starting_structure": "a calculated one from the Alexandria database"}, "ground_state": {"method": "r²SCAN", "program": "dft", "energy_above_hull_meV_per_atom": 41, "magnetic_order": "none"}, "notes_on_the_results": {"notes": ["The plasma frequency is 5.19 eV in the ab plane and 1.43 along c, with a root mean square of 4.32. On their own k-mesh, these sums have 0.31 states per eV and atom at the Fermi level.", "The resistivity times λ is 18.0 × 10⁻¹⁶ Ω m² in the ab plane and 116 along c, with a harmonic mean of 25.0."]}, "run_times": {"this_property": ["r²SCAN single point with band energies (10 atoms, 192 k-points, bands at 40 k-points): 27 s on 4 vCPUs (AMD EPYC).", "r²SCAN single point with band energies, 8 runs (10 atoms, 192 k-points): from 15 s (bands at 90 k-points) to 53 s (bands at 1,260 k-points) on 16 vCPUs (AMD EPYC), summing to 3.3 min.", "BoltzTraP2, band interpolation and Boltzmann transport, 5 runs (10 atoms): from 7 s (5 bands, 40 irreducible k-points) to 19 s (7 bands, 1,260 irreducible k-points) on 4 vCPUs (AMD EPYC), summing to 51 s.", "Together these used 58 vCPU-minutes."]}}